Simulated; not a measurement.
{"formula": "La2O2Te", "space_group": "I4/mmm", "property": "the gap in a hybrid whose exact exchange follows the crystal's screening at every distance", "method": {"name": "a range-separated dielectric-dependent hybrid, starting from the crystal as relaxed in r²SCAN", "program": "dft", "run_in": "DD-RSH-CAM with spin–orbit coupling", "in_general": "DD-RSH-CAM (Chen et al., 2018, Phys. Rev. Materials 2, 073803) has full exact exchange at short range, and at long range a share 1/ε∞, by r²SCAN. Elements beyond Ni bring spin–orbit coupling, except beside some lanthanides. Zero-point motion is omitted. On 37 semiconductors without O or Cu, at measured cells, its mean error was 0.16 eV, and plain HSE06's 0.22. Many oxides' gaps are 0.5 to 1 eV too wide. The DFT code gives the permittivity, the screening and the levels. Our own scripts fit the range, and find the band edges, taking levels between the k-mesh's points from a like hybrid of shorter range."}, "notes": ["The DFT code calculated the crystal as relaxed in r²SCAN, with no atom moved, and made its orbitals self-consistent in the dielectric-dependent hybrid DD-RSH-CAM. Here its share of exact exchange falls from 100% at short range to 16.2% at long range, and the rest is PBE's. The share is half way down when two electrons are 0.37 Å apart."], "structure": {"cell": {"a": 4.131, "c": 13.159}, "sites": [["La", "4e", 0, 0, 0.3409], ["O", "4d", 0, 0.5, 0.25], ["Te", "2a", 0, 0, 0]], "relaxed_in": "r²SCAN", "starting_structure": "a measured one from the Crystallography Open Database"}, "values": {"band_gap_by_DD-RSH-CAM_in_eV": 2.88, "excess_of_the_least_direct_gap_over_the_band_gap_by_DD-RSH-CAM_in_eV": 0.19, "electronic_permittivity_by_r²SCAN": 6.18, "inverse_range_of_the_screening_in_Å⁻¹": 1.3}, "notes_on_the_results": {"notes": ["The share at long range is the inverse of the electronic permittivity, which by perturbation theory in r²SCAN is 6.18, the mean of the principal values 5.56, 6.49 and 6.49.", "The inverse range, μ = 1.30 Å⁻¹, is fitted to the screening, as calculated at 460 wavevectors in the random-phase approximation on r²SCAN's bands.", "Band gap in DD-RSH-CAM, with spin–orbit coupling: 2.88 eV, indirect, from Γ to a point near k = (0.4, 0.4, 1). The least direct gap is 3.07 eV, at the zone-boundary point k = (0, 0, 1). Without the coupling the band gap is 3.06 eV. Here k is in the reciprocal axes of the conventional cell."]}, "run_times": {"this_calculation": ["r²SCAN DFPT permittivity and Born charges with their ground state (5 atoms, 147 k-points, further k-points of its own for the field's response): 31 s on 4 vCPUs (AMD EPYC).", "RPA@r²SCAN dielectric matrix at one q-point with its ground state (5 atoms, 9 k-points, 1,008 empty bands, 150 eV screening cutoff): 8 s on 16 vCPUs (AMD EPYC).", "DD-RSH-CAM single point (5 atoms, 147 k-points): 26 s on 16 vCPUs (AMD EPYC).", "DD-RSH-CAM's screened stand-in single point with band energies (5 atoms, 147 k-points, bands at 6 k-points): 72 s on 16 vCPUs (Intel Xeon).", "DD-RSH-CAM+SOC single point (5 atoms, 147 k-points): 7.0 min on 16 vCPUs (Intel Xeon).", "DD-RSH-CAM's screened stand-in+SOC single point with band energies (5 atoms, 147 k-points, bands at 3 k-points): 4.0 min on 16 vCPUs (Intel Xeon).", "Together these used 3.4 vCPU-hours."]}}